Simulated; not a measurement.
{"formula": "BaGe7P12", "space_group": "R-3", "property": "surface energy and band edges", "of": {"face": "(0 2 -2 1)", "termination": "half a plane of Ge, with P at 0.14 Å beneath it as cut"}, "method": {"name": "r²SCAN on a slab, with HSE06 for the band edges that are marked so", "program": "dft", "known_error": "In our tests on ten faces, ionisation energies were on average 0.4 eV off in HSE06 and 0.8 in r²SCAN, and up to 1.1 and 1.7 too low (MgO), and seven faces' affinities 0.3 and 0.4 eV off on average, and up to 0.9 and 1.2; the surface energy is untested."}, "notes": ["The band edges given are the crystal's own.", "Broken Ge–P and P–P bonds may be left dangling, and a face that rebonds can have a far lower energy and other band edges.", "The surface stress is rough: in our test on one face of a metal, it went from 0.8 to 1.9 N/m with the mesh and the thickness.", "The cut leaves half of one plane on each side, and a face that ends in a whole plane can have very different values.", "The cut breaks 5.4 Ge–P (2.33 to 2.56 Å), 4.3 Ba–P (3.54 to 3.74 Å) and 2.2 P–P (2.19 Å) bonds per nm², for the two new faces together.", "The slab is bare and stoichiometric. A learned potential (PET-OMat) chose its cut and starting positions, from which r²SCAN relaxed it, with its middle held. A reconstruction may have been missed.", "The remaining notes are on the crystal's structure and ground state.", "The gap in r²SCAN is typically 20 to 30% too narrow, by our tests."], "caution": "Some of these results are doubtful; see the notes after them.", "values": {"surface_energy_J_per_m2": 0.73, "ionisation_energy_eV": 5.06, "electron_affinity_eV": 3.79, "ionisation_energy_hse06_eV": 5.17, "electron_affinity_hse06_eV": 3.55, "work_function_eV": 5.0, "gap_at_face_eV": 0.0, "tensile_surface_stress_averaged_over_directions_N_per_m": 0.7, "outer_atoms_move_out_from_slab_middle_A": {"Ge": -0.65}}, "structure": {"cell": {"a": 12.728, "c": 9.342}, "sites": [["Ba", "3a", 0, 0, 0], ["Ge", "3b", 0, 0, 0.5], ["Ge", "18f", 0.0296, 0.4284, 0.0461], ["P", "18f", 0.0047, 0.5701, 0.7062], ["P", "18f", 0.067, 0.8945, 0.6815]], "relaxed_in": "r²SCAN", "starting_structure": "a calculated one from the Open Quantum Materials Database", "slab": {"atoms": 200, "thickness_A": 23.7, "surface_cell": {"a": 9.63, "b": 19.27, "gamma": 82.7}}}, "ground_state": {"method": "r²SCAN", "program": "dft", "energy_above_hull_meV_per_atom": 0, "magnetic_order": "none"}, "notes_on_the_results": {"notes": ["Relaxing forms new P–P bonds of 2.22 Å in place of severed ones.", "It moves P atoms by up to 1.7 Å, so the values are of a face that has rearranged, and may no longer end as it was cut.", "The face has states of its own at the Fermi level. Moments or a larger reconstruction could open a gap and lower the energy.", "HSE06 was run on a mesh that is coarse for a slab with no gap, so its band edges are less sure.", "Another cut of this face gives 0.72 J/m², as the mean of its two sides."]}, "run_times": {"this_property": ["The learned potential PET-OMat, first guess at the structure, which DFT may not use (20 atoms): 8 s on 4 vCPUs (AMD EPYC).", "The learned potential PET-OMat, screening and relaxations of candidate slabs, 3 runs (at most 128 atoms): from 1.7 min (1 face) to 9.1 min (13 faces) on 16 vCPUs, summing to 13 min.", "r²SCAN single point, 26 runs: from 7 s (40 atoms, 4 k-points, cell with vacuum) to 9.2 min (120 atoms, 28 k-points, cell with vacuum) on 16 vCPUs, summing to 51 min.", "r²SCAN single point, 2 runs (20 atoms): 7 s (54 k-points) and 10 s (36 k-points) on 4 vCPUs (AMD EPYC).", "r²SCAN single point, 2 runs (20 atoms): 18 s (36 k-points) and 18 s (72 k-points) on 4 vCPUs (AMD EPYC).", "r²SCAN single point, 3 runs: from 22 s (40 atoms, 9 k-points, cell with vacuum) to 2.4 min (80 atoms, 28 k-points, cell with vacuum) on 16 vCPUs (AMD EPYC), summing to 3.8 min.", "r²SCAN single point (40 atoms, 280 k-points): 6 s on one H100 GPU.", "r²SCAN relaxation in a fixed cell, 3 runs (cell with vacuum): from 29 s (40 atoms, 9 k-points, 7 steps) to 1.9 min (80 atoms, 15 k-points, 5 steps) on 16 vCPUs (AMD EPYC), summing to 3.2 min.", "r²SCAN relaxation in a fixed cell, 12 runs (cell with vacuum): from 53 s (60 atoms, 9 k-points, 8 steps) to 13 min (200 atoms, 8 k-points, 8 steps) on 16 vCPUs, summing to 40 min.", "r²SCAN single point with band energies, 5 runs (cell with vacuum): from 85 s (60 atoms, 12 k-points, bands at 17 k-points) to 17 min (200 atoms, 18 k-points, bands at 10 k-points) on 16 vCPUs (Intel Xeon), summing to 30 min.", "r²SCAN single point with band energies, 2 runs (20 atoms, bands at 1 k-point): 5 s (3×3×3 k-mesh) and 8 s (54 k-points) on 4 vCPUs (AMD EPYC).", "HSE06 single point with band energies (20 atoms, 54 k-points, bands at 3 k-points): 1.7 min on 16 vCPUs (Intel Xeon).", "HSE06 single point, 5 runs (cell with vacuum): from 58 s (40 atoms, 4 k-points) to 18 min (60 atoms, 9 k-points) on 16 vCPUs (Intel Xeon), summing to 44 min.", "HSE06 single point (120 atoms, 6 k-points, cell with vacuum): 14 min on 32 vCPUs (Intel Xeon).", "Together these used 57 vCPU-hours and 6 s of an H100.", "These runs were for 6 cuts of its faces together."]}}